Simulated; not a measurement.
{"material": "amorphous Ta₂O₅ on InAs", "family": "amorphous insulators on silicon, germanium and other cubic channels", "design": {"channel": "InAs", "host": "Ta", "guest": null, "share": 0.2, "nitrogen": 0}, "what": "one periodic stack of amorphous Ta₂O₅ and InAs(001), with two interfaces", "formula": "In48Ta42As40O117", "method": "A stack is periodic, with two abrupt interfaces on InAs(001), and has no native oxide, interlayer, hydrogen or fixed charge. Both of the channel's faces end in In. The insulator has just enough extra anions to take the electrons of the faces' cut bonds. The insulator was melted and quenched between the faces by the learned potential PET-MAD, with every mass set to 25 u, under restraints that keep the channel whole, its back bonds free of anions, the anions apart and the film unpolarised. Then r²SCAN relaxed it for up to about eight steps at one k-point, with the channel's inner planes held, and lined up the two sides by the potentials at their atoms. The insulator's edges are medians over 6 cells of the glass alone, which PET-MAD quenched and r²SCAN relaxed. They are from PBE0 with 1/ε∞ of exact exchange, in one snapshot of PET-MAD's zero-point and 300 K vibrations. The channel's edges are HSE06's at r²SCAN's lattice, with the valence edge raised as spin–orbit coupling raises r²SCAN's. The code is our DFT code, but for the channel's lattice and spin–orbit shift and the glass's ε∞, which are VASP's.", "check_against_measurements": {"summary": "This method failed its check, against internal photoemission from one group on 12 channels and photoemission from seven groups on silicon. Between channels, a change in the insulator's conduction edge over the channel's valence edge was 0.68 eV off (root mean square), where 0.5 was allowed and predicting no change gives 0.70. A change of insulator was 0.69 eV off for electrons, against 0.64, and 0.87 for holes, against 0.92. Without silica, both were about twice as far off as predicting no change. Against internal photoemission, the conduction edges of insulators other than silica lay 0.5 eV too low on silicon, on average, and 0.5 eV too high on germanium. Barriers for holes were 0.7 eV too high on average, and Al₂O₃'s and HfO₂'s on silicon 0.9 to 2.3 eV too high. Nine of the alloy channels weren't compared, SiGe among them. The channel's gap, which the barrier for electrons subtracts, is unchecked, as are the density, the permittivity and the bonds.", "properties": {}}, "caveats": ["The potential feels no long-range field, and it sets where the ions near the interface end up, and so the interface's dipole. Melting eight pairs again in r²SCAN moved their mean barriers by up to 0.7 eV, and the standard errors leave that out.", "A stack has a gap if r²SCAN gives it over 0.3 eV at its one k-point. The others are averaged in, and the mean is unsound if they are the majority.", "By our own rule, a cell is partly crystallised if its cations' strongest Bragg peak is over half a perfect crystal's. Glassy ones have 0.15 to 0.4 of it, and some lie between.", "The hybrid's gaps of these glasses can miss those of real films by about 2 eV either way. Silica's is 9.9 eV against a measured 8.9 (Afanas'ev and Stesmans, 2000)."], "this_stack": {"electron_barrier_ev": 2.304, "hole_barrier_ev": 3.139, "r2scan_gap_at_one_k_point_ev": 1.191}, "mean_of_all_stacks": {"electron_barrier_ev": 2.494, "hole_barrier_ev": 2.949, "percent_with_a_gap": 100.0}, "partly_crystallised": false, "strongest_bragg_peak_of_the_cations": 0.212, "mean_atom_of_the_channel_faces": {"bonds_to_insulator_anions": 2.625, "bonds_to_insulator_cations": 0.125, "bonds_along_the_face": 0.0, "share_with_under_four_bonds": 0.0}, "largest_force_left_ev_angstrom": 0.481, "quench_ps": 14.1, "structure_from_learned_potential": {"lattice_angstrom": [[12.219, 0.0, 0.0], [0.0, 12.219, 0.0], [0.0, 0.0, 33.72]], "sites_fractional": [["In", 0.0177, 0.9896, 0.4412], ["In", 0.2317, 0.2213, 0.449], ["In", 0.9966, 0.5328, 0.4407], ["In", 0.2448, 0.7244, 0.4651], ["In", 0.4884, 0.9994, 0.4642], ["In", 0.7447, 0.2358, 0.4397], ["In", 0.5133, 0.5345, 0.4572], ["In", 0.7384, 0.7547, 0.4629], ["As", 0.1215, 0.3769, 0.4083], ["As", 0.3788, 0.1163, 0.4084], ["As", 0.1442, 0.8561, 0.404], ["As", 0.3792, 0.6369, 0.4087], ["As", 0.621, 0.3859, 0.4089], ["As", 0.8849, 0.1171, 0.4018], ["As", 0.62, 0.8814, 0.415], ["As", 0.8535, 0.6441, 0.4028], ["In", 0.0048, 0.256, 0.3602], ["In", 0.2516, 0.9979, 0.3617], ["In", 0.0006, 0.7521, 0.3611], ["In", 0.2554, 0.5021, 0.3639], ["In", 0.4984, 0.2517, 0.3637], ["In", 0.7441, 0.9924, 0.3625], ["In", 0.5049, 0.7566, 0.3633], ["In", 0.7484, 0.4997, 0.361], ["As", 0.125, 0.125, 0.3171], ["As", 0.375, 0.375, 0.3171], ["As", 0.125, 0.625, 0.3171], ["As", 0.375, 0.875, 0.3171], ["As", 0.625, 0.125, 0.3171], ["As", 0.875, 0.375, 0.3171], ["As", 0.625, 0.625, 0.3171], ["As", 0.875, 0.875, 0.3171], ["In", 0.0, 0.0, 0.2718], ["In", 0.25, 0.25, 0.2718], ["In", 0.0, 0.5, 0.2718], ["In", 0.25, 0.75, 0.2718], ["In", 0.5, 0.0, 0.2718], ["In", 0.75, 0.25, 0.2718], ["In", 0.5, 0.5, 0.2718], ["In", 0.75, 0.75, 0.2718], ["As", 0.125, 0.375, 0.2265], ["As", 0.375, 0.125, 0.2265], ["As", 0.125, 0.875, 0.2265], ["As", 0.375, 0.625, 0.2265], ["As", 0.625, 0.375, 0.2265], ["As", 0.875, 0.125, 0.2265], ["As", 0.625, 0.875, 0.2265], ["As", 0.875, 0.625, 0.2265], ["In", 0.0, 0.25, 0.1812], ["In", 0.25, 0.0, 0.1812], ["In", 0.0, 0.75, 0.1812], ["In", 0.25, 0.5, 0.1812], ["In", 0.5, 0.25, 0.1812], ["In", 0.75, 0.0, 0.1812], ["In", 0.5, 0.75, 0.1812], ["In", 0.75, 0.5, 0.1812], ["As", 0.125, 0.125, 0.1359], ["As", 0.375, 0.375, 0.1359], ["As", 0.125, 0.625, 0.1359], ["As", 0.375, 0.875, 0.1359], ["As", 0.625, 0.125, 0.1359], ["As", 0.875, 0.375, 0.1359], ["As", 0.625, 0.625, 0.1359], ["As", 0.875, 0.875, 0.1359], ["In", 0.0059, 0.0009, 0.0894], ["In", 0.2415, 0.2562, 0.0893], ["In", 0.0005, 0.4973, 0.0906], ["In", 0.2532, 0.7469, 0.0907], ["In", 0.4999, 0.0003, 0.091], ["In", 0.7439, 0.2592, 0.0918], ["In", 0.4998, 0.5001, 0.0882], ["In", 0.7592, 0.7412, 0.0931], ["As", 0.1087, 0.3717, 0.0411], ["As", 0.3769, 0.1331, 0.048], ["As", 0.1334, 0.8725, 0.043], ["As", 0.3811, 0.6337, 0.0413], ["As", 0.6296, 0.3786, 0.0412], ["As", 0.8773, 0.1414, 0.0483], ["As", 0.6282, 0.8613, 0.052], ["As", 0.8939, 0.6378, 0.0471], ["In", 0.9423, 0.2847, 0.9897], ["In", 0.2934, 0.9726, 0.0058], ["In", 0.0116, 0.7606, 0.9924], ["In", 0.2316, 0.5187, 0.0035], ["In", 0.5119, 0.232, 0.9975], ["In", 0.7492, 0.9993, 0.0138], ["In", 0.5228, 0.7545, 0.9944], ["In", 0.7643, 0.5204, 0.0029], ["Ta", 0.6866, 0.015, 0.7783], ["O", 0.659, 0.073, 0.9131], ["O", 0.1761, 0.356, 0.7356], ["Ta", 0.674, 0.1814, 0.5217], ["Ta", 0.9697, 0.3373, 0.6186], ["Ta", 0.5363, 0.383, 0.899], ["O", 0.053, 0.3663, 0.6742], ["Ta", 0.8083, 0.0908, 0.9166], ["O", 0.3075, 0.5735, 0.4888], ["O", 0.1904, 0.8346, 0.7108], ["O", 0.932, 0.8536, 0.647], ["Ta", 0.545, 0.9937, 0.9469], ["O", 0.9578, 0.8023, 0.5646], ["Ta", 0.312, 0.4457, 0.5199], ["O", 0.3356, 0.9093, 0.4783], ["O", 0.5887, 0.3641, 0.7701], ["O", 0.2828, 0.0916, 0.8627], ["O", 0.9062, 0.1852, 0.6226], ["Ta", 0.1092, 0.77, 0.888], ["O", 0.8137, 0.7743, 0.8019], ["O", 0.4747, 0.4423, 0.5061], ["O", 0.5667, 0.5481, 0.5631], ["O", 0.2705, 0.3148, 0.6614], ["Ta", 0.4332, 0.0718, 0.7541], ["Ta", 0.8389, 0.8665, 0.8493], ["O", 0.1098, 0.2318, 0.6123], ["O", 0.7057, 0.3862, 0.9002], ["Ta", 0.1535, 0.6017, 0.5959], ["O", 0.0695, 0.6197, 0.8917], ["O", 0.659, 0.3352, 0.532], ["O", 0.1576, 0.9962, 0.7688], ["Ta", 0.2094, 0.4441, 0.6874], ["O", 0.87, 0.9712, 0.8909], ["Ta", 0.2027, 0.0125, 0.8246], ["O", 0.4476, 0.9156, 0.9844], ["O", 0.1393, 0.157, 0.6978], ["O", 0.568, 0.1388, 0.7883], ["O", 0.0057, 0.1769, 0.7679], ["O", 0.3351, 0.1375, 0.6109], ["O", 0.3493, 0.6022, 0.8462], ["O", 0.8881, 0.6416, 0.6405], ["O", 0.6673, 0.5691, 0.6544], ["Ta", 0.8614, 0.774, 0.605], ["Ta", 0.6797, 0.4044, 0.6596], ["O", 0.8662, 0.6903, 0.4974], ["O", 0.9459, 0.3334, 0.5627], ["O", 0.8317, 0.3866, 0.6303], ["O", 0.8729, 0.2426, 0.9297], ["O", 0.313, 0.361, 0.9828], ["Ta", 0.9976, 0.7552, 0.5093], ["Ta", 0.6335, 0.9243, 0.5631], ["O", 0.5518, 0.7807, 0.5728], ["O", 0.2961, 0.5317, 0.9369], ["O", 0.3043, 0.3249, 0.4867], ["O", 0.8806, 0.6406, 0.9385], ["Ta", 0.9102, 0.6793, 0.7789], ["O", 0.112, 0.4116, 0.933], ["O", 0.8347, 0.1715, 0.8629], ["Ta", 0.2613, 0.3564, 0.9324], ["O", 0.1274, 0.5788, 0.7118], ["O", 0.8049, 0.2081, 0.4968], ["O", 0.455, 0.7097, 0.9406], ["O", 0.3278, 0.032, 0.7161], ["O", 0.9025, 0.229, 0.7036], ["O", 0.213, 0.5423, 0.6436], ["Ta", 0.7653, 0.752, 0.9439], ["O", 0.8007, 0.0119, 0.6732], ["O", 0.3775, 0.3542, 0.8942], ["Ta", 0.0011, 0.5322, 0.9333], ["O", 0.6208, 0.6417, 0.4892], ["O", 0.5192, 0.2037, 0.5574], ["O", 0.8358, 0.61, 0.7397], ["O", 0.3916, 0.4478, 0.7845], ["O", 0.7693, 0.1548, 0.788], ["O", 0.3813, 0.3836, 0.5677], ["O", 0.599, 0.3834, 0.6113], ["O", 0.1606, 0.7583, 0.6074], ["O", 0.517, 0.9912, 0.5264], ["O", 0.264, 0.5659, 0.5647], ["Ta", 0.8361, 0.3333, 0.8808], ["Ta", 0.3228, 0.0772, 0.9168], ["Ta", 0.0121, 0.4566, 0.5379], ["O", 0.6877, 0.8307, 0.5198], ["Ta", 0.6352, 0.6771, 0.5469], ["O", 0.0851, 0.601, 0.975], ["O", 0.5537, 0.9747, 0.7475], ["O", 0.2712, 0.66, 0.7663], ["O", 0.5528, 0.3964, 0.6944], ["Ta", 0.2159, 0.1807, 0.6438], ["O", 0.9103, 0.5568, 0.815], ["O", 0.2603, 0.7332, 0.8976], ["O", 0.4379, 0.1321, 0.9505], ["O", 0.4196, 0.2294, 0.738], ["O", 0.9757, 0.7993, 0.8555], ["O", 0.6898, 0.2398, 0.6662], ["O", 0.0775, 0.6644, 0.4694], ["O", 0.1487, 0.4133, 0.5248], ["Ta", 0.2873, 0.5452, 0.8024], ["O", 0.7863, 0.4554, 0.697], ["O", 0.9792, 0.7704, 0.7324], ["O", 0.5331, 0.9969, 0.6002], ["O", 0.1881, 0.0025, 0.6478], ["O", 0.0708, 0.6795, 0.7886], ["O", 0.24, 0.9861, 0.9468], ["O", 0.0757, 0.094, 0.837], ["O", 0.9594, 0.8838, 0.4832], ["O", 0.5417, 0.3397, 0.9502], ["Ta", 0.3748, 0.6287, 0.9065], ["O", 0.8458, 0.0477, 0.9662], ["Ta", 0.2275, 0.9733, 0.5114], ["O", 0.9779, 0.2951, 0.8375], ["O", 0.3517, 0.0277, 0.7962], ["O", 0.986, 0.3931, 0.7647], ["Ta", 0.8188, 0.1609, 0.6658], ["O", 0.6748, 0.6518, 0.973], ["O", 0.776, 0.7679, 0.6927], ["O", 0.6058, 0.1421, 0.4734], ["O", 0.9362, 0.4506, 0.8833], ["O", 0.0649, 0.819, 0.9355], ["O", 0.0499, 0.4734, 0.6013], ["O", 0.6101, 0.0848, 0.9897], ["O", 0.7138, 0.0614, 0.5541], ["O", 0.1661, 0.8206, 0.5112], ["O", 0.1498, 0.0668, 0.4756], ["O", 0.1557, 0.4715, 0.8184], ["Ta", 0.0036, 0.4356, 0.8168], ["O", 0.3489, 0.4685, 0.7099], ["Ta", 0.1343, 0.7089, 0.7382], ["Ta", 0.651, 0.27, 0.8063], ["O", 0.7477, 0.8762, 0.5998], ["Ta", 0.1629, 0.9918, 0.7136], ["O", 0.2319, 0.2073, 0.9282], ["O", 0.6941, 0.9418, 0.8249], ["O", 0.3217, 0.0881, 0.5281], ["Ta", 0.457, 0.3759, 0.7363], ["Ta", 0.4331, 0.0813, 0.5698], ["O", 0.8978, 0.4424, 0.9688], ["Ta", 0.8758, 0.889, 0.6993], ["O", 0.0443, 0.6137, 0.5493], ["O", 0.1226, 0.9813, 0.5611], ["O", 0.6432, 0.867, 0.951], ["O", 0.4454, 0.9772, 0.9039], ["O", 0.5662, 0.2897, 0.8517], ["O", 0.3238, 0.9234, 0.5768], ["O", 0.7874, 0.9479, 0.7446], ["O", 0.7717, 0.3504, 0.8272], ["O", 0.7658, 0.6685, 0.575], ["O", 0.1777, 0.882, 0.8488], ["O", 0.7607, 0.7808, 0.8878], ["O", 0.8998, 0.9892, 0.8137], ["Ta", 0.9355, 0.1352, 0.8161], ["Ta", 0.7924, 0.6106, 0.6825], ["O", 0.9357, 0.461, 0.4914], ["Ta", 0.5354, 0.3932, 0.5603], ["O", 0.5064, 0.5314, 0.8946], ["Ta", 0.0425, 0.2798, 0.7269], ["Ta", 0.193, 0.9106, 0.6013], ["O", 0.8521, 0.8285, 0.979], ["O", 0.0108, 0.9742, 0.7076]]}, "structure_after_r2scan": {"lattice_angstrom": [[12.219, 0.0, 0.0], [0.0, 12.219, 0.0], [0.0, 0.0, 33.72]], "sites_fractional": [["In", 0.0122, 0.9877, 0.4398], ["In", 0.2257, 0.2142, 0.4481], ["In", 0.9906, 0.5286, 0.441], ["In", 0.2495, 0.7027, 0.465], ["In", 0.4775, 0.991, 0.4631], ["In", 0.7339, 0.2286, 0.4403], ["In", 0.4993, 0.5237, 0.4596], ["In", 0.7298, 0.7416, 0.4606], ["As", 0.1187, 0.3741, 0.4096], ["As", 0.3752, 0.1137, 0.4073], ["As", 0.1399, 0.8499, 0.4048], ["As", 0.3796, 0.6309, 0.407], ["As", 0.6148, 0.382, 0.4102], ["As", 0.8783, 0.116, 0.4021], ["As", 0.6165, 0.8781, 0.4151], ["As", 0.8492, 0.6385, 0.4018], ["In", 0.0026, 0.2537, 0.3605], ["In", 0.2461, 0.9931, 0.3622], ["In", 0.9973, 0.7497, 0.361], ["In", 0.2511, 0.4983, 0.3636], ["In", 0.496, 0.249, 0.3637], ["In", 0.7408, 0.9894, 0.3622], ["In", 0.5039, 0.7562, 0.3628], ["In", 0.7431, 0.4931, 0.3611], ["As", 0.125, 0.125, 0.3171], ["As", 0.375, 0.375, 0.3171], ["As", 0.125, 0.625, 0.3171], ["As", 0.375, 0.875, 0.3171], ["As", 0.625, 0.125, 0.3171], ["As", 0.875, 0.375, 0.3171], ["As", 0.625, 0.625, 0.3171], ["As", 0.875, 0.875, 0.3171], ["In", 0.0, 0.0, 0.2718], ["In", 0.25, 0.25, 0.2718], ["In", 0.0, 0.5, 0.2718], ["In", 0.25, 0.75, 0.2718], ["In", 0.5, 0.0, 0.2718], ["In", 0.75, 0.25, 0.2718], ["In", 0.5, 0.5, 0.2718], ["In", 0.75, 0.75, 0.2718], ["As", 0.125, 0.375, 0.2265], ["As", 0.375, 0.125, 0.2265], ["As", 0.125, 0.875, 0.2265], ["As", 0.375, 0.625, 0.2265], ["As", 0.625, 0.375, 0.2265], ["As", 0.875, 0.125, 0.2265], ["As", 0.625, 0.875, 0.2265], ["As", 0.875, 0.625, 0.2265], ["In", 0.0, 0.25, 0.1812], ["In", 0.25, 0.0, 0.1812], ["In", 0.0, 0.75, 0.1812], ["In", 0.25, 0.5, 0.1812], ["In", 0.5, 0.25, 0.1812], ["In", 0.75, 0.0, 0.1812], ["In", 0.5, 0.75, 0.1812], ["In", 0.75, 0.5, 0.1812], ["As", 0.125, 0.125, 0.1359], ["As", 0.375, 0.375, 0.1359], ["As", 0.125, 0.625, 0.1359], ["As", 0.375, 0.875, 0.1359], ["As", 0.625, 0.125, 0.1359], ["As", 0.875, 0.375, 0.1359], ["As", 0.625, 0.625, 0.1359], ["As", 0.875, 0.875, 0.1359], ["In", 0.0049, 0.0018, 0.0896], ["In", 0.2404, 0.2567, 0.0893], ["In", 0.0002, 0.4974, 0.0906], ["In", 0.2517, 0.7481, 0.0907], ["In", 0.4987, 0.0016, 0.0914], ["In", 0.7441, 0.2589, 0.0914], ["In", 0.4989, 0.5008, 0.0888], ["In", 0.755, 0.7451, 0.0934], ["As", 0.1081, 0.3706, 0.0412], ["As", 0.3754, 0.1327, 0.0485], ["As", 0.1304, 0.8733, 0.0434], ["As", 0.3799, 0.6336, 0.0422], ["As", 0.6275, 0.3799, 0.0415], ["As", 0.879, 0.1424, 0.0476], ["As", 0.6253, 0.8647, 0.0518], ["As", 0.8912, 0.6405, 0.049], ["In", 0.9413, 0.2868, 0.9903], ["In", 0.2917, 0.9728, 0.0066], ["In", 0.005, 0.7599, 0.994], ["In", 0.2292, 0.5207, 0.0046], ["In", 0.5073, 0.2349, 0.9986], ["In", 0.7525, 0.9973, 0.013], ["In", 0.5189, 0.755, 0.9959], ["In", 0.7617, 0.5228, 0.0054], ["Ta", 0.6791, 0.0043, 0.7792], ["O", 0.6577, 0.0807, 0.9139], ["O", 0.1709, 0.3398, 0.7333], ["Ta", 0.6652, 0.1606, 0.5214], ["Ta", 0.9727, 0.3099, 0.6143], ["Ta", 0.5352, 0.3826, 0.8997], ["O", 0.0511, 0.3462, 0.6701], ["Ta", 0.8064, 0.0969, 0.9168], ["O", 0.3258, 0.5491, 0.4873], ["O", 0.1729, 0.8167, 0.7151], ["O", 0.9316, 0.8426, 0.6467], ["Ta", 0.5437, 0.9969, 0.948], ["O", 0.9624, 0.7897, 0.5656], ["Ta", 0.3086, 0.4238, 0.521], ["O", 0.3245, 0.9051, 0.4748], ["O", 0.582, 0.3535, 0.7714], ["O", 0.2778, 0.0957, 0.8636], ["O", 0.9153, 0.1563, 0.6184], ["Ta", 0.1083, 0.7706, 0.8909], ["O", 0.8107, 0.7641, 0.8046], ["O", 0.4743, 0.4135, 0.5061], ["O", 0.5683, 0.5286, 0.5615], ["O", 0.2704, 0.289, 0.6625], ["Ta", 0.4259, 0.0596, 0.7543], ["Ta", 0.8386, 0.8616, 0.8511], ["O", 0.1128, 0.2139, 0.61], ["O", 0.701, 0.3922, 0.8979], ["Ta", 0.1501, 0.5829, 0.5942], ["O", 0.0667, 0.6219, 0.895], ["O", 0.6583, 0.3128, 0.5349], ["O", 0.1504, 0.9936, 0.7703], ["Ta", 0.2108, 0.4221, 0.6849], ["O", 0.86, 0.9721, 0.8905], ["Ta", 0.1976, 0.0151, 0.8262], ["O", 0.4463, 0.9167, 0.9846], ["O", 0.1299, 0.1399, 0.6981], ["O", 0.5599, 0.1256, 0.7889], ["O", 0.9941, 0.1778, 0.7671], ["O", 0.3324, 0.1181, 0.6126], ["O", 0.345, 0.5926, 0.8483], ["O", 0.8772, 0.6312, 0.6397], ["O", 0.6526, 0.5547, 0.6529], ["Ta", 0.8609, 0.7619, 0.6044], ["Ta", 0.6781, 0.3849, 0.6591], ["O", 0.8749, 0.7116, 0.4924], ["O", 0.9476, 0.314, 0.5589], ["O", 0.8291, 0.3397, 0.6314], ["O", 0.8625, 0.2519, 0.9295], ["O", 0.3181, 0.3575, 0.9839], ["Ta", 0.0096, 0.7498, 0.5107], ["Ta", 0.6291, 0.9066, 0.5624], ["O", 0.5537, 0.7618, 0.5741], ["O", 0.294, 0.5335, 0.9399], ["O", 0.2973, 0.2941, 0.4933], ["O", 0.884, 0.6489, 0.9441], ["Ta", 0.8764, 0.6589, 0.7753], ["O", 0.11, 0.4133, 0.9373], ["O", 0.8479, 0.1737, 0.8637], ["Ta", 0.2597, 0.3555, 0.9347], ["O", 0.1283, 0.5635, 0.7062], ["O", 0.7954, 0.1878, 0.4962], ["O", 0.4522, 0.7115, 0.9416], ["O", 0.3183, 0.0165, 0.7174], ["O", 0.8973, 0.2097, 0.6999], ["O", 0.2121, 0.5101, 0.6387], ["Ta", 0.7633, 0.7552, 0.9465], ["O", 0.7952, 0.0058, 0.6703], ["O", 0.3742, 0.3548, 0.8963], ["Ta", 0.9994, 0.5329, 0.9368], ["O", 0.6187, 0.6258, 0.4886], ["O", 0.5083, 0.184, 0.5576], ["O", 0.7751, 0.6099, 0.7397], ["O", 0.3883, 0.4424, 0.782], ["O", 0.7601, 0.1435, 0.7905], ["O", 0.3775, 0.3702, 0.5691], ["O", 0.5989, 0.3686, 0.6116], ["O", 0.1627, 0.7334, 0.61], ["O", 0.5109, 0.9735, 0.5264], ["O", 0.2581, 0.5497, 0.5611], ["Ta", 0.8344, 0.3403, 0.8798], ["Ta", 0.321, 0.0795, 0.9178], ["Ta", 0.0056, 0.4463, 0.5359], ["O", 0.6807, 0.8142, 0.5188], ["Ta", 0.6353, 0.6604, 0.5462], ["O", 0.0851, 0.6038, 0.9784], ["O", 0.5442, 0.9604, 0.7493], ["O", 0.2451, 0.6514, 0.7705], ["O", 0.5568, 0.3849, 0.6959], ["Ta", 0.2117, 0.1574, 0.644], ["O", 0.8753, 0.5345, 0.8115], ["O", 0.2593, 0.7332, 0.8982], ["O", 0.4345, 0.134, 0.9523], ["O", 0.4161, 0.2176, 0.7377], ["O", 0.9773, 0.7994, 0.8568], ["O", 0.6797, 0.2245, 0.6678], ["O", 0.0813, 0.6516, 0.4705], ["O", 0.1405, 0.412, 0.5176], ["Ta", 0.2848, 0.5354, 0.8042], ["O", 0.794, 0.4509, 0.691], ["O", 0.9595, 0.743, 0.7324], ["O", 0.5346, 0.982, 0.6005], ["O", 0.1795, 0.9848, 0.6506], ["O", 0.0379, 0.6204, 0.7829], ["O", 0.2405, 0.9858, 0.9474], ["O", 0.0716, 0.1025, 0.8368], ["O", 0.0066, 0.8944, 0.4915], ["O", 0.545, 0.3374, 0.9503], ["Ta", 0.3733, 0.6272, 0.9083], ["O", 0.8492, 0.0537, 0.9654], ["Ta", 0.2086, 0.9562, 0.5069], ["O", 0.9667, 0.3182, 0.8328], ["O", 0.3449, 0.023, 0.7974], ["O", 0.9783, 0.3928, 0.7548], ["Ta", 0.8147, 0.1542, 0.6597], ["O", 0.6728, 0.6547, 0.9748], ["O", 0.7645, 0.7652, 0.6879], ["O", 0.5949, 0.1301, 0.4726], ["O", 0.9249, 0.4574, 0.891], ["O", 0.0635, 0.8214, 0.9379], ["O", 0.0413, 0.4557, 0.5983], ["O", 0.6092, 0.0862, 0.9906], ["O", 0.7106, 0.0427, 0.5536], ["O", 0.1833, 0.7926, 0.514], ["O", 0.1444, 0.0674, 0.473], ["O", 0.1565, 0.4599, 0.8171], ["Ta", 0.9995, 0.4447, 0.8051], ["O", 0.3481, 0.453, 0.707], ["Ta", 0.116, 0.683, 0.7374], ["Ta", 0.6396, 0.2583, 0.8083], ["O", 0.7466, 0.862, 0.5987], ["Ta", 0.1534, 0.9747, 0.7157], ["O", 0.2272, 0.2074, 0.9301], ["O", 0.6925, 0.9318, 0.8257], ["O", 0.3077, 0.0515, 0.5319], ["Ta", 0.4548, 0.364, 0.7363], ["Ta", 0.4267, 0.0572, 0.571], ["O", 0.8978, 0.4472, 0.9737], ["Ta", 0.8631, 0.8838, 0.6966], ["O", 0.0394, 0.6025, 0.5492], ["O", 0.1339, 0.954, 0.5622], ["O", 0.6428, 0.871, 0.9509], ["O", 0.4456, 0.9841, 0.9042], ["O", 0.5554, 0.2815, 0.8536], ["O", 0.3344, 0.9029, 0.5911], ["O", 0.777, 0.9387, 0.7436], ["O", 0.7582, 0.3377, 0.8277], ["O", 0.7701, 0.6552, 0.5714], ["O", 0.1731, 0.8864, 0.8513], ["O", 0.7633, 0.775, 0.8895], ["O", 0.9001, 0.9845, 0.8132], ["Ta", 0.9294, 0.1304, 0.8158], ["Ta", 0.773, 0.6037, 0.68], ["O", 0.9193, 0.4638, 0.4921], ["Ta", 0.5328, 0.3749, 0.5598], ["O", 0.5045, 0.5316, 0.8967], ["Ta", 0.0366, 0.2655, 0.7229], ["Ta", 0.1955, 0.8872, 0.6051], ["O", 0.8452, 0.8366, 0.9824], ["O", 0.0002, 0.9563, 0.711]]}, "definitions": "The barrier for holes is the channel's valence edge less the insulator's, and that for electrons is the insulator's conduction edge less the channel's. By our own rule, the glass's valence edge passes over one filled level for every 20 anions, which in oxides usually puts it 0.2 to 0.7 eV under the highest, and with nitrogen can put it further. Its conduction edge passes over up to as many empty levels that are spread over fewer than ten atoms.", "run_times": ["r²SCAN and HSE06 on the channel's crystal in our DFT code (8 atoms): 52 s on 16 vCPUs (AMD EPYC).", "melt, quench and vibrations of the glass with PET-MAD, 6 runs (98 atoms): 900 to 1,981 s each on 4 vCPUs (AMD EPYC, Intel Xeon).", "r²SCAN relaxation of the glass in our DFT code, 6 runs (98 atoms): 135 to 507 s each on 16 vCPUs (AMD EPYC, Intel Xeon).", "levels of the glass in our DFT code, once with HSE06 and twice with dielectric-dependent PBE0, 6 runs (98 atoms): 205 to 414 s each on 16 vCPUs (AMD EPYC).", "melt and quench of the insulator on the channel with PET-MAD, 10 runs (247 atoms): 694 to 2,693 s each on 16 vCPUs (AMD EPYC, Intel Xeon).", "r²SCAN relaxation of the stack in our DFT code, 10 runs (247 atoms): 261 to 708 s each on 16 vCPUs (AMD EPYC, Intel Xeon)."]}